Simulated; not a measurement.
{"formula": "Ba3Pt2Sn4", "space_group": "C2/m", "property": "Mössbauer parameters", "of": {"nucleus": "119Sn"}, "method": {"name": "r²SCAN", "program": "dft", "known_error": "In our tests its isomer shifts missed 27 measured ones by 0.12 mm/s on average, and its splittings were typically a quarter off, and too large for tin(II)."}, "notes": ["The parameters are for atoms at rest. Velocities are for the γ ray of 23.87 keV. The splitting has the sign of eQVzz, for the excited level's tabulated quadrupole moment Q of −132 mb (Stone, IAEA, INDC(NDS)-0833, 2021). A site's number counts its element's sites in the structure's order.", "The isomer shift is against CaSnO₃ or SnO₂, from the density at the nucleus by a straight line that is fitted to the measured shifts of 27 sites. How well it ranks similar crystals hasn't been tested.", "Spin–orbit coupling is left out, which can move the gradients at and beside Pt and Sn. In our tests it moved some heavy elements' by next to nothing, and Bi's in Bi₂Se₃ by over half."], "values": {"sites": {"Sn1": {"isomer_shift_mm_per_s": 1.95, "quadrupole_splitting_mm_per_s": -0.65, "Vzz_1e21_V_per_m2": 7.1, "asymmetry": 0.79, "Vzz_axis": "towards a neighbouring Sn"}, "Sn2": {"isomer_shift_mm_per_s": 2.02, "quadrupole_splitting_mm_per_s": -0.87, "Vzz_1e21_V_per_m2": 9.73, "asymmetry": 0.69, "Vzz_axis": "along b"}}, "mean_isomer_shift_mm_per_s": 1.99}, "structure": {"cell": {"a": 13.153, "b": 4.589, "c": 9.677, "beta": 97.51}, "sites": [["Ba", "2a", 0, 0, 0], ["Ba", "4i", 0.3292, 0, 0.3466], ["Pt", "4i", 0.392, 0, 0.7216], ["Sn", "4i", 0.0502, 0, 0.3748], ["Sn", "4i", 0.275, 0, 0.9224]], "relaxed_in": "r²SCAN", "starting_structure": "a calculated one from the Alexandria database"}, "ground_state": {"method": "r²SCAN", "program": "dft", "energy_above_hull_meV_per_atom": 53, "magnetic_order": "none"}, "notes_on_the_results": {"notes": ["By Löwdin's projections, Sn1's valence shell holds 1.41 s and 2.86 p electrons, of which the p orbital along the axis of Vzz holds 0.86 electrons, and the two across it 1.00 each on average; Sn2's valence shell holds 1.39 s and 2.83 p electrons, of which the p orbital along the axis of Vzz holds 0.83 electrons, and the two across it 1.00 each on average. These counts move charge from anions to cations, so they compare only between sites with like neighbours, and to about 0.03 electron. In our tests an imbalance of under 0.2 electron followed the gradient poorly. In a few test crystals an s electron was worth about +3.6 mm/s of shift, and a p electron −0.4.", "The remaining notes are on the crystal's structure and ground state.", "Another structure of this formula, one from Alexandria in space group C2/m too but with its atoms arranged differently, lies 7 meV per atom below the crystal."]}, "run_times": {"this_property": ["r²SCAN single point with electric field gradients, 2 runs (9 atoms): 28 s (750 k-points) and 60 s (1,620 k-points) on 16 vCPUs (Intel Xeon).", "r²SCAN single point (9 atoms, 384 k-points): 27 s on 16 vCPUs (Intel Xeon).", "Together these used 31 vCPU-minutes."]}}